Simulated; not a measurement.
{"formula": "Ir0.25Pt0.75Ge", "space_group": "Pnma", "property": "random alloy", "of": {"alloy": "Ir1-xPtxGe", "x": 0.75}, "method": {"name": "r²SCAN on a special quasirandom cell of 64 atoms, at 0 K and without the entropy of mixing", "program": "The DFT code, and icet 4.0 for the arrangement", "known_error": "We have no test on such alloys, and in our tests on eight alloys of two metals, the mixing energy missed the measured or fitted one by 17 meV per atom on average, and by 48 in Cu–Au."}, "notes": ["Neither end member was found to have moments, and the cell was calculated without spin.", "The formation energy is relative to fcc Ir, fcc Pt and diamond Ge."], "values": {"mixing_energy_meV_per_atom": -27.4, "interaction_parameter_eV_per_shared_site": -0.292, "formation_energy_eV_per_atom": -0.464, "density_g_per_cm3": 13.75, "volume_Å3_per_atom": 16.12, "volume_above_vegards_law_percent": -0.7}, "structure": {"cell": {"a": 5.647, "b": 3.707, "c": 6.16}, "sites": [[{"Ir": 0.25, "Pt": 0.75}, "4c", -0.0032, 0.25, 0.1947], ["Ge", "4c", 0.1865, 0.25, 0.5874]], "relaxed_in": "r²SCAN", "starting_structure": "one between the relaxed IrGe and PtGe, both begun in the structure of IrGe, which is a measured one from the Crystallography Open Database"}, "ground_state": {"method": "r²SCAN", "program": "dft", "energy_above_hull_meV_per_atom": 0}, "notes_on_the_results": {"notes": ["Among measured and predicted phases the hull is of PtGe (Pnma) and IrPtGe2 (Pmc2_1), and lies 26 meV per atom below the end members in this structure, from which the mixing energy is taken. The alloy lies below that hull.", "The mixing energy takes the end members on the cell's own k-points, and would be −26.6 meV per atom with them on their usual meshes. In our tests on small cells of metals, the k-points left errors of up to 4 meV per atom in the mixing energy.", "The structure is the supercell's average, in IrGe's symmetry, and the atoms lie up to 0.09 Å from its sites. A learned potential took the relaxation's first steps, and DFT finished it.", "Another structure of this formula, one from OQMD in space group Pm, lies 3 meV per atom above the crystal, which counts as a tie, and has nearly the same volume."]}, "run_times": {"this_property": ["r²SCAN single point, 5 runs (8 atoms): from 8 s (240 k-points, spin-polarised, light settings) to 22 s (72 k-points, spin-polarised) on 4 vCPUs, summing to 77 s.", "r²SCAN relaxation (8 atoms, 320 k-points, 6 steps): 6 s on 16 vCPUs (AMD EPYC).", "r²SCAN relaxation (8 atoms, 672 k-points, 6 steps): 67 s on 4 vCPUs (Intel Xeon Platinum 8259CL).", "r²SCAN single point with band energies (8 atoms, 360 k-points, bands at 305 k-points): 22 s on 4 vCPUs (Intel Xeon Platinum 8488C).", "r²SCAN single point with density of states (8 atoms, 192 k-points, 1,536-point k-mesh for the density of states): 12 s on 4 vCPUs (Intel Xeon 6975P-C).", "r²SCAN+SOC single point with density of states (8 atoms, 192 k-points, 1,536-point k-mesh for the density of states): 97 s on 4 vCPUs (Intel Xeon Platinum 8488C).", "The learned potential PET-MAD, first guess at the structure, which DFT may not use (8 atoms): 12 s on 4 vCPUs (AMD EPYC).", "r²SCAN single point, 7 runs (8 atoms): from 7 s (240 k-points, light settings) to 27 s (1,000 k-points) on 4 vCPUs (AMD EPYC), summing to 1.8 min.", "r²SCAN single point (64 atoms, 5×5×5 k-mesh): 4.4 min on 16 vCPUs (AMD EPYC).", "r²SCAN relaxation, 3 runs: from 7 s (8 atoms, 300 k-points, 5 steps) to 4.9 min (64 atoms, 48 k-points, 5 steps) on 16 vCPUs (AMD EPYC), summing to 5.2 min.", "r²SCAN single point with band energies (8 atoms, 350 k-points, bands at 271 k-points): 8 s on 16 vCPUs (AMD EPYC).", "The learned potential PET-MAD, relaxations of the shaken end members, with the choice of their supercell (64 atoms): 64 s on 4 vCPUs (AMD EPYC).", "icet and the learned potential PET-MAD, search for a special quasirandom structure, and its relaxation to start DFT from (64 atoms): 44 s on 4 vCPUs (AMD EPYC).", "Together these used 3.2 vCPU-hours.", "Of these, the runs added for a random alloy's supercell (methods run: r²SCAN, a learned potential) used 3.1 vCPU-hours.", "A calculation may also rest on runs that weren't added for it.", "Its runs, timed or not, include those on its pure end members."]}}